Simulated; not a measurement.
{"fragment": "Ti(CH3)2Cp2", "formula": "TiC12H16", "covered_by": "H*, 24 in the cell, or 13.2 a nm²", "abbreviations": {"Cp": "cyclopentadienyl, C5H5"}, "face": "C54-TiSi₂(111)", "about": "Part of a network of reactions for the thermal atomic layer deposition of TiSi2 on itself. The slab was cut from the crystal at rev-vdW-DF2's lattice (a = 4.805, b = 8.267, c = 8.541 Å), and is 6.9 Å thick, with its lowest 42% of atoms held and Si outermost. In rev-vdW-DF2 it had the lowest surface energy of 26 endings of 9 low-index faces that aren't polar, each in its smallest cell, at chemical potentials midway between those of the film's equilibria with its two neighbouring solids. In rev-vdW-DF2's tests of this slab with Cl, CO and an adatom, a finer k-mesh than the energies' moved an energy of adsorption by up to 0.01 eV (1.1%), a wider cell (where the site was the same) by 0.006 eV (0.5%), and more held layers by 0.04 eV (3.5%), where the percentages are of those energies' mean size. The film is taken to be this form of the crystal, though it may grow in another, or be amorphous.", "method": "Plane-wave PAW DFT in our DFT code. rev-vdW-DF2 made the structures and vibrations, from starts that learned potentials proposed, and r²SCAN+rVV10, optB88-vdW and RPBE are single points on those structures. optB88-vdW is close kin to rev-vdW-DF2, so their agreement shows little. RPBE has no dispersion, so it binds large fragments too weakly, to the slab and to each other. A star marks what is adsorbed. Energies are electronic, with no zero-point energy unless they say so. PET-MAD ran with D3 dispersion. The slab is Ti32Si64, with its lowest 40 atoms held, in a cell of 1.82 nm² by 27.5 Å, with a dipole correction. Its k-mesh is 2×2 shifted for structures and 2×2 shifted for energies, which are extrapolated from a Gaussian smearing of 0.2 eV. Each energy had a search for lower electronic states. rev-vdW-DF2's also tested for a magnet, and the other methods have spin only where it found one. In a bond or a structure the slab's atoms are marked (s) and the layer's (l), and z is from the slab's highest atom under the layer alone. Atoms count as bonded within 1.22 times the sum of their covalent radii plus 0.1 Å, and hollows of different stacking aren't told apart. Wavenumbers are with the slab held still, so by the reduced mass the stretch of a bond to one of its atoms is too low, by up to about half where that atom is much the lighter. The layer is held still too, so the stretch of a heavy atom's bond to one of its light atoms can be several times too low. The layer's copies are spectators, and whatever the equation names is added to them. Every structure has that same count, which stay whole on the slab but are arranged anew, and its energy is taken against the layer alone, as its own search arranged it, which needn't be the lowest way. What is added can squeeze the spectators into the rest of a small cell, which can cost more than on a wide face at this coverage. Only a metal atom that is added, bare or in a complex, may bond to spectators, and not if one of its ligands is their like. Any other bond to one counts as another species, and so as another step. Whether such a layer would form, or last at a process's temperature, isn't tested here.", "the_layer_alone_in_rev-vdW-DF2": {"copies_by_their_bonds": {"H to 1 Si and 1 Ti": 18, "H to 1 Si": 5, "H to 1 Si and 2 Ti": 1}, "it_rebuilds_the_face": "It moves atoms of the slab by up to about 1.4 Å."}, "known_errors": ["Against 9 binding energies of H, O and small molecules on Ru, Rh and Ir, derived from measurements, the mean absolute error was 0.33 eV (29% of the mean size) in rev-vdW-DF2, 0.49 (43%) in r²SCAN+rVV10, 0.33 (29%) in optB88-vdW and 0.29 (25%) in RPBE. In rev-vdW-DF2, all of them were too strong. RPBE's error is mostly that of NH₃ and two alkanes, which it binds too weakly or not at all. In rev-vdW-DF2, 7 differences between them of over 0.2 eV (0.61 on average) were 25% off, and 100% had the right sign. So rev-vdW-DF2 missed our pass mark (0.2 eV and 25%, with differences under 50% off and 85% right in sign). Trends between faces are barely tested. No measured case had a halogen, a precursor or a large ligand, or was on Mo or a compound.", "In all 26 whole reactions that were checked against tabulated enthalpies (of metal halides, carbonyls and RuO₄), all four methods put the way from the gaseous precursor to the film too far uphill, by a mean 1.6 to 1.9 eV a molecule (47% to 57% of the mean size). Their spread doesn't show this error, and how it's shared among the steps is unknown.", "That check is of clean faces. Among spectators only two values were checked, water's binding among O on Ru and CO's barrier to burning among O on Rh (with 0.44 of a layer, against the measured 0.5), and the mean absolute error was 0.18 eV (20% of the mean size) in rev-vdW-DF2, 0.33 (37%) in r²SCAN+rVV10, 0.18 (21%) in optB88-vdW and 0.27 (30%) in RPBE. These are too few for a pass.", "A lower arrangement may exist. A fragment that is no step's reactant has seldom had such a start.", "Of 161 random states and tops on covered faces, a search twice as long from another seed found one lower by over 0.1 eV for 29 (18%), by 1.12 eV at most, and only a higher one for 25. It found one for 1 of the 2 that had none.", "In 14 random cases with no spin in the narrower cells, VASP's r²SCAN+rVV10 gave the saddles' heights over their two ends within 0.008 eV of this program's on average (1.0% of their mean size), and 0.04 eV at worst."], "search": "The learned potential PET-MAD relaxed 112 starts, and then 64 changes to the lowest. The starts brought the free molecule down onto the layer or into a hole in it, or took its poses from the clean face, so a lower form may lie behind a barrier. Some were set aside, as it broke up (9 starts); one of the slab's atoms left its site (1 start). Another learned potential relaxed the lowest again. DFT relaxed 4 of the proposed structures.", "reaction": "Ti(CH3)2Cp2(g) → Ti(CH3)2Cp2*", "its_energy_eV": {"covered": {"rev-vdW-DF2": -0.65, "r²SCAN+rVV10": -0.65, "optB88-vdW": -0.83, "RPBE": 0.4, "range": "1.23 eV, 194% of their mean size (0.18 eV without RPBE)", "signs": "differ, but only by RPBE's"}, "clean": {"rev-vdW-DF2": -0.67, "r²SCAN+rVV10": -0.7, "optB88-vdW": -0.81, "RPBE": 0.37}}, "rise_from_the_clean_face_eV": {"rev-vdW-DF2": 0.02, "r²SCAN+rVV10": 0.05, "optB88-vdW": -0.02, "RPBE": 0.03, "range": "0.07 eV, of values near zero (0.07 eV without RPBE)", "signs": "too near zero to tell"}, "in_rev-vdW-DF2": {"bonded": "it lies clear of the slab", "bonded_on_the_clean_face": "no bond to the slab", "bonds_to_the_slab_Å": "none, and the nearest contact is 3.06 Å", "own_bonds_Å": {"Ti1–C2": 2.17, "Ti1–C6": 2.17, "Ti1–C10": 2.41, "Ti1–C12": 2.38, "C10–C12": 1.42, "Ti1–C14": 2.39, "C12–C14": 1.42, "Ti1–C16": 2.42, "C14–C16": 1.41, "Ti1–C18": 2.43, "C10–C18": 1.41, "C16–C18": 1.42, "Ti1–C20": 2.39, "Ti1–C22": 2.44, "C20–C22": 1.41, "Ti1–C24": 2.45, "C22–C24": 1.42, "Ti1–C26": 2.41, "C24–C26": 1.41, "Ti1–C28": 2.36, "C20–C28": 1.43, "C26–C28": 1.42}, "bader_charge_e": -0.03, "bader_charges_e": {"Ti1": 1.71, "C2": -0.37, "C6": -0.37, "C10": -0.11, "C12": -0.15, "C14": -0.14, "C16": -0.12, "C18": -0.11, "C20": -0.15, "C22": -0.11, "C24": -0.11, "C26": -0.12, "C28": -0.17}, "work_function_eV": {"the_layer_alone": 4.57, "with_it": 4.66}, "wavenumbers_cm-1": "22 27 37 40 44 53 65 85 151 191 194 201 220 233 241 252 267 287 303 325 402 460 470 521 526 591 595 599 601 665 684 789 795 800 802 810 816 831 831 833 837 886 893 901 902 1005 1009 1013 1015 1052 1056 1057 1060 1110 1121 1133 1134 1249 1251 1365 1365 1370 1371 1391 1397 1398 1404 1430 1433 1433 1437 2920 2922 2994 3000 3010 3014 3128 3132 3135 3137 3145 3148 3150 3152 3159 3163", "to_the_nearest_spectators_Å": ["H29–H(l) 2.25", "H29–H(l) 2.37", "H17–H(l) 2.42"], "structure_Å": "Ti1 0.00 0.00 4.18; C2 1.61 -1.46 4.23; H3 1.74 -2.00 3.28; H4 2.55 -0.94 4.46; H5 1.41 -2.19 5.02; C6 0.37 0.70 6.19; H7 0.26 -0.14 6.90; H8 1.39 1.09 6.26; H9 -0.32 1.50 6.51; C10 -2.00 -0.64 5.36; H11 -2.21 -0.21 6.34; C12 -2.38 -0.09 4.11; H13 -2.95 0.82 3.96; C14 -1.91 -0.96 3.09; H15 -2.04 -0.83 2.02; C16 -1.22 -2.03 3.72; H17 -0.72 -2.85 3.21; C18 -1.28 -1.83 5.12; H19 -0.82 -2.46 5.87; C20 -0.45 1.85 2.74; H21 -1.49 2.14 2.56; C22 0.39 2.37 3.75; H23 0.12 3.11 4.50; C24 1.65 1.73 3.63; H25 2.50 1.88 4.29; C26 1.59 0.82 2.56; H27 2.39 0.16 2.23; C28 0.28 0.88 2.01; H29 -0.08 0.30 1.17; H(l) -1.92 0.81 -0.03; H(l) 1.34 -1.35 0.24; H(l) 0.74 -3.32 1.34"}, "notes_on_the_results": {"doubts": ["Ti(CH3)2Cp2*, with the layer, moves an atom of the slab by about 1.36 Å, so it doesn't simply lie on the face as that was cut."]}, "run_times": ["a search for a fragment's layers with the learned potential PET-MAD (139 atoms): 2,913 s on 16 vCPUs (AMD EPYC).", "anneals by molecular dynamics, and relaxations with a learned potential, and not DFT (120 atoms): 164 s on one shared H100.", "relaxations with a learned potential, and not DFT, 2 runs (120 to 149 atoms): 1 to 2 s each on one shared H100.", "rev-vdW-DF2 relaxation of a slab in our DFT code, 9 runs (120 to 149 atoms): 75 to 1,142 s each on 16 vCPUs (AMD EPYC, Intel Xeon).", "rev-vdW-DF2 single point on a slab in our DFT code, with a search for lower electronic states, 6 runs (120 to 149 atoms): 47 to 269 s each on 16 vCPUs (AMD EPYC, Intel Xeon).", "a search for a fragment's poses with the learned potential PET-MAD (125 atoms): 930 s on 16 vCPUs (AMD EPYC).", "a search for a fragment's poses among spectators with the learned potential PET-MAD (149 atoms): 1,101 s on 16 vCPUs (AMD EPYC).", "r²SCAN+rVV10 single point on a slab in our DFT code, with a search for lower electronic states, 3 runs (120 to 149 atoms): 102 to 176 s each on 16 vCPUs (AMD EPYC).", "optB88-vdW single point on a slab in our DFT code, with a search for lower electronic states, 3 runs (120 to 149 atoms): 41 to 130 s each on 16 vCPUs (AMD EPYC, Intel Xeon).", "RPBE single point on a slab in our DFT code, with a search for lower electronic states, 3 runs (120 to 149 atoms): 38 to 83 s each on 16 vCPUs (AMD EPYC, Intel Xeon).", "rev-vdW-DF2 force constants of an adsorbate by finite differences in our DFT code, 5 runs (149 atoms): 1,110 to 1,703 s each on 16 vCPUs (Intel Xeon)."]}